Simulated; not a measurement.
{"formula": "CaCo2Ge2", "space_group": "I4/mmm", "property": "dilute substitutional solute", "of": {"solute": "Ba"}, "method": {"name": "r²SCAN supercell, relaxed in a fixed cell and corrected for its strain", "program": "dft", "known_error": "In pure non-magnetic metals, plain r²SCAN missed 22 measured heats of solution by 0.13 eV on average and up to 0.5, 32 changes of volume by 0.6 Å³ and up to 3.8, with transition metals' the worst, and 18 bindings with a vacancy by 0.07 eV and up to 0.2, and all three heats at saturation were 0.3 to 0.7 eV too high; no compound was checked; no magnet was checked in this functional."}, "notes": ["One atom of Ba took the place of one of Ca or Ge or Co in an antiferromagnetic supercell of 80 atoms that repeats every 11.2 Å, and the atoms were relaxed in the fixed cell. Each of three unlike sites was calculated."], "caution": "Some of these results are doubtful; see the notes after them.", "values": {"replaces": "Ca", "heat_of_solution_from_its_element_eV": -0.35, "chemical_potential_of_the_replaced_atom_for_that_heat_from_its_element_eV": -1.58, "heat_of_solution_at_saturation_eV": 1.13, "change_of_volume_Å3_per_solute_atom": 15.8}, "structure": {"cell": {"a": 3.946, "c": 10.279}, "sites": [["Ca", "2a", 0, 0, 0], ["Co", "4d", 0, 0.5, 0.25], ["Ge", "4e", 0, 0, 0.368]], "relaxed_in": "r²SCAN", "starting_structure": "a calculated one from the Materials Project"}, "ground_state": {"method": "r²SCAN", "program": "dft", "energy_above_hull_meV_per_atom": 0, "magnetic_order": "antiferromagnetic", "kind_of_order_is_decided_in_this_method": false}, "notes_on_the_results": {"notes": ["Those differ slightly, which adds to the error of any difference between the runs, and can by itself fail a check.", "Its heat of solution on Ca is −0.35 eV, counted from bcc Ba (space group Im-3m), so dissolving it gives off heat. That is for the growth of the host that favours the solute most, with a chemical potential, counted from the element at 0 K, of −1.58 eV for Ca, in equilibrium with solid CoGe (structure by analogy). The heat would be 4.10 eV on Ge and 5.05 eV on Co, in the growth that favours each. So those differences needn't be site preferences. The Ba prefers the site of Ca to that of Ge by 4.87 eV where the host is grown poorest in Ca or Co, and the site of Ca to that of Ge by 3.90 eV where it is poorest in Ge. At saturation the heat on Ca is 1.13 eV, with chemical potentials, counted from the elements at 0 K, of −1.02 eV for Ba and −1.12 eV for Ca, in equilibrium with elemental Co and solid BaGe₂ from the Materials Project. The higher the heat at saturation, the less dissolves.", "With the Ba on Ca, relaxing moves the nearest atoms: 8 Ge by 0.07 Å outwards; 8 Co by 0.05 Å outwards. The Ba stays on the site, and as nearest neighbours has 10 Ge at 3.17 to 3.77 Å and 8 Co at 3.29 Å. By the cell's stress and the host's bulk modulus, each atom of Ba would swell the crystal by 15.8 Å³, or 99% of a mean atom's volume. For the fixed cell's strain, 0.04 eV has been taken off its energy there. For a large misfit, larger cells changed the heats by up to 0.2 eV in our three tests, and may change them by more. The Ba has next to no moment.", "On Ge the Ba would change the volume by +21.8 Å³, and has 4 Co at 2.57 Å and 1 Ge at 2.99 Å.", "With the Ba on Co, a check fails. It changes the moments of atoms over 5.1 Å away by up to 1.5 μB, so the supercell has left the crystal's magnetic state. That bears only on a much dearer site's figure.", "No site between the atoms was calculated. Each cell was relaxed again after the Ba had been pushed 0.3 Å off its place, so that no symmetry could hold it. That lowered the cell's energy by 0.15 eV for the lone Ba on Co, and the results above are for that form. A lower form may still have been missed. Zero-point motion and the entropy of vibrations are left out.", "The remaining notes are on the crystal's structure and ground state.", "The magnetic order is undecided, since the lowest states are too close to rank with confidence. DFT often gives a metal weak moments that the real one lacks, so this one's may not be real."]}, "run_times": {"this_property": ["Choice of a supercell: 4 s on 16 vCPUs (AMD EPYC).", "r²SCAN single point, 7 runs (spin-polarised): from 16 s (10 atoms, 1,176 k-points) to 18 min (80 atoms, 147 k-points) on 16 vCPUs, summing to 51 min.", "r²SCAN single point (80 atoms, 147 k-points, spin-polarised): 45 min on 32 vCPUs (Intel Xeon).", "r²SCAN relaxation in a fixed cell, 9 runs (80 atoms, 16 k-points, spin-polarised): from 1.9 min (5 steps) to 26 min (12 steps) on 16 vCPUs (Intel Xeon), summing to 86 min.", "r²SCAN relaxation in a fixed cell (80 atoms, 16 k-points, spin-polarised, 6 steps): 1.8 h on 16 vCPUs (Intel Xeon).", "Together these used 89 vCPU-hours.", "Its runs, timed or not, include those on the perfect crystal, but not any shared ones behind its elements' energies and its competing phases."]}}